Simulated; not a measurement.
{"formula": "YScTe", "space_group": "P4/nmm", "property": "band gap", "method": {"name": "HSE06, without phonons or spin–orbit coupling", "program": "dft", "known_error": "In our tests HSE06 left no gap in two magnets that are measured to have one of about 1 eV or more."}, "notes": ["The calculation keeps the crystal's symmetry, so it could miss a gap that needs orbitals or charges to order, or atoms to pair.", "The remaining notes are on the crystal's structure and ground state.", "r²SCAN+rVV10 can give a metal moments that are too large, or that the real one lacks, and can choose the wrong order."], "caution": "The crystal's structure or ground state is in some doubt; see the notes after the results.", "structure": {"origin_choice": 2, "cell": {"a": 4.224, "c": 8.385}, "sites": [["Y", "2c", 0.25, 0.25, 0.364], ["Sc", "2a", 0.75, 0.25, 0], ["Te", "2c", 0.25, 0.25, 0.7412]], "relaxed_in": "r²SCAN+rVV10", "starting_structure": "a calculated one from the Alexandria database"}, "values": {"band_gap_eV": 0.0, "sizes_of_the_largest_moments_within_atomic_spheres_μB": {"Sc": 0.47}}, "ground_state": {"method": "r²SCAN+rVV10", "program": "dft", "energy_above_hull_meV_per_atom": 0, "band_gap_eV": 0.0, "band_gap_with_spin_orbit_eV": 0.0, "magnetic_order": "antiferromagnetic", "kind_of_order_is_decided_in_this_method": false}, "notes_on_the_results": {"notes": ["The remaining notes are on the crystal's structure and ground state.", "The magnetic order is undecided, since the lowest states are too close to rank with confidence."]}, "run_times": {"this_property": ["HSE06 single point with band energies (12 atoms, 50 k-points, bands at 11 k-points, spin-polarised): 54 s on 16 vCPUs (AMD EPYC)."]}}